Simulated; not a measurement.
{"formula": "Sr2NiIr3Sb4", "space_group": "P-4m2", "property": "optical response and colour of a metal", "method": {"name": "r²SCAN", "program": "dft", "known_error": "In our tests on 21 metals, its reflectance near 633 nm missed the measured one by 4 percentage points in the median, but by 19 to 28 in copper, TiN and AuAl₂, and in an earlier test by 38 in VN."}, "notes": ["The spectrum is that of independent particles, without local fields or spin–orbit coupling. The free electrons' damping isn't calculated, but taken as 0.1 eV. The transitions between bands are smeared by 0.1 eV, and their lifetimes, which would smooth peaks and dips, are left out.", "A reflectance is a flat surface's at normal incidence, and the colour is that of its mirror reflection in daylight. They and ε are means over polarisations. The film is free-standing and has that mean ε, and the sunlight is AM1.5G. The sphere is far smaller than the wavelength, and a value for a range is a mean over photon energy.", "The lowest plasmon is taken as the first energy at which ε₁ rises through zero with an ε₂ under 2, or under 5 if that zero is sharp. The strongest peak of energy loss can lie far higher. Over 8 eV ε₁ often grazes zero, so the plasmon can be many eV wide, and another zero could have counted. Its energy hasn't been tested against measurement."], "structure": {"cell": {"a": 4.608, "c": 10.366}, "sites": [["Sr", "2g", 0, 0.5, 0.2461], ["Ni", "1a", 0, 0, 0], ["Ir", "1b", 0.5, 0.5, 0], ["Ir", "2g", 0, 0.5, 0.6226], ["Sb", "1c", 0.5, 0.5, 0.5], ["Sb", "1d", 0, 0, 0.5], ["Sb", "2g", 0, 0.5, 0.8766]], "relaxed_in": "r²SCAN", "starting_structure": "a calculated one from the Alexandria database"}, "values": {"unscreened_plasma_energy_of_free_electrons_eV": 3.9, "least_unscreened_plasma_energy_over_polarisations_eV": 2.5, "polarisation_of_plasmon_and_onset": "across c", "lowest_plasmon_eV": 15.48, "interband_onset_eV": null, "reflectance_percent": {"450 nm": 40, "550 nm": 44, "633 nm": 49, "650 nm": 52}, "permittivity_at_633_nm": {"ε1": -2.9, "ε2": 9.6}, "interband_ε2": {"0.5 eV": 52, "0.75 eV": 48, "1 eV": 33, "1.25 eV": 24, "1.5 eV": 17, "2 eV": 9.4, "3 eV": 6.4, "5 eV": 7.6}, "plasmonic_quality_−ε1/ε2_at_633_nm": 0.3, "colour_CIELAB": {"L*": 73, "a*": 1, "b*": 5, "C*": 5}, "sunlight_absorbed_by_an_opaque_piece_percent": 43, "daylight_through_a_10_nm_film_percent": 41, "width_of_hyperbolic_range_eV": 0.0, "absorption_of_a_small_sphere_in_water_um2_per_um3": {"400 to 700 nm": 27, "700 to 1350 nm": 7.0}, "mean_interband_ε2_from_800_to_2500_nm": 33}, "ground_state": {"method": "r²SCAN", "program": "dft", "energy_above_hull_meV_per_atom": 40, "magnetic_order": "none"}, "notes_on_the_results": {"notes": ["The free electrons' plasma energy is 3.90 eV (4.4 across c and 2.5 along c). The plasmon is given for light polarised across c, where the crystal conducts best. That polarisation's ε₁ first rises through zero at 2.06 eV, but with an ε₂ of 10 that is too damped to count as a plasmon. The lowest zero that is sharp, or has little loss, is the plasmon at 15.48 eV.", "Up to 8 eV, the mean ε₂ of the transitions between bands has a local peak of 9.2 at 6.0 eV. For light polarised across c, the ε₂ of the transitions between bands is already over 1 at 0.3 eV, the lowest energy that is looked at, so no onset is given. A clear window, in which it stays under 1 just above the plasmon, is looked for only where the plasmon lies under 5 eV.", "At 633 nm, by axis, ε is −1.3 + 9.6i across c and −6.1 + 9.7i along c. Depending on the polarisation, it reflects 45% across c and 59% along c, a contrast of 14 points.", "Between 0.5 and 5 eV, a small sphere of it in water absorbs with its most prominent peak at 2.88 eV, where its cross-section for each volume is 36 μm² per μm³ and ε is 0.10 + 5.1i for the polarisation that absorbs most. The sphere's plasmon needs ε₁ near −3.5 and a small ε₂.", "From 6.11 eV to 7.49 eV, ε₁ is negative for one polarisation and positive for another, and that is the widest of several such stretches. But to count as hyperbolic it has to be larger in size than ε₂ in both, and no such range is 0.05 eV wide. Within that stretch it comes nearest at 7.28 eV, where ε is −1.5 + 6.9i across c and 1.6 + 7.4i along c."]}, "run_times": {"this_property": ["r²SCAN single point with independent-particle optics (10 atoms, 294 k-points, 147-point k-mesh for the optics, 171 bands, k·p interpolation between the k-points): 95 s on 4 vCPUs (AMD EPYC)."]}}